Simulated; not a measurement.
{"formula": "Rh2In5", "space_group": "C2/m", "property": "orbital make-up of the electronic states", "method": {"name": "r²SCAN, with Löwdin's projections of the states", "program": "our DFT code", "known_error": "In our tests on 61 crystals, our DFT code and VASP agreed within 0.05 eV on a centre and 1 point on a share nine times in ten, but another choice of orbitals often changes a share by 10 to 60% of itself, and typically moves a centre by 0.1 eV, or by 0.3 for an early metal's d and 0.7 for a metal's p."}, "notes": ["Our DFT code projects the states on free atoms' orbitals, made orthogonal by Löwdin's method, and our own script averages over energy, so counts and shares are approximate.", "A shell's centre is the mean energy of the middle 80% of its filled states, over all its element's atoms, and its marks are the means around their 10% and 90% points. Its count includes its share of the bonds, so a formally empty shell has one too.", "Energies are from the Fermi level, and states are counted down to −12 eV, or −17 for In 5s and In 5p. A shell may have gaps between its marks, so its centre is a mean and needn't be a level. Weight in a distant band can pull a mark far out, and the centre too.", "Densities of states are of both spins, and are converged to about 5%, except beside narrow peaks and in dips. Those at the Fermi level are averaged over about 0.1 eV, so beside a steep edge they take in its tail.", "The rest of the states lies in shells that aren't named, such as most elements' outer s, or in no orbital, as between the atoms. Most metals' empty p shells aren't projected on, so their neighbours' counts and shares take in part of that weight.", "These states are calculated without spin–orbit coupling, which would split In 5p."], "caution": "The crystal's structure or ground state is in some doubt; see the notes after the results.", "structure": {"cell": {"a": 9.608, "b": 4.102, "c": 7.928, "beta": 114.33}, "sites": [["Rh", "4i", 0.3479, 0, 0.7886], ["In", "2a", 0, 0, 0], ["In", "4i", 0.1235, 0, 0.4349], ["In", "4i", 0.3511, 0, 0.182]], "relaxed_in": "r²SCAN", "starting_structure": "a calculated one from the Alexandria database"}, "values": {"filled_shells": {"Rh 4d": {"electrons_per_atom": 8.5, "centre_eV": -2.53, "lower_mark_eV": -4.3, "upper_mark_eV": -1.3}, "In 5s": {"electrons_per_atom": 1.1, "centre_eV": -5.83, "lower_mark_eV": -9.0, "upper_mark_eV": -1.9}, "In 5p": {"electrons_per_atom": 1.9, "centre_eV": -3.77, "lower_mark_eV": -7.9, "upper_mark_eV": -0.9}}, "states_at_the_fermi_level_per_eV_per_atom": 0.28, "mean_states_per_eV_per_atom_in_ranges_from_the_fermi_level": {"−1.5 to 0 eV": 0.46, "−0.3 to 0 eV": 0.26, "0 to 0.3 eV": 0.31, "0 to 1.5 eV": 0.39}, "shares_at_the_fermi_level_percent": {"In 5p": 52, "Rh 4d": 33, "In 5s": 12, "the rest": 4}, "states_at_the_fermi_level_per_eV_per_atom_of_its_element": {"Rh 4d": 0.32, "In 5s": 0.046, "In 5p": 0.2}}, "ground_state": {"method": "r²SCAN", "program": "our DFT code", "energy_above_hull_meV_per_atom": 57, "magnetic_order": "none"}, "notes_on_the_results": {"notes": ["Within 1.5 eV of the Fermi level the density of states, per eV and atom and averaged over about 0.1 eV, is highest (0.76) at −1.30 eV. Within 1.5 eV of the Fermi level it is lowest (0.25) at −0.25 eV.", "The remaining notes are on the crystal's structure and ground state.", "Learned potentials relaxed some other structures of this formula and put them higher, and DFT didn't calculate them, so one may still be lower."]}, "run_times": {"this_property": ["Our DFT code, r²SCAN single point with density of states (7 atoms, 10×10×10 k-mesh, 18×18×18 k-mesh for the density of states): 61 s on 16 vCPUs (AMD EPYC)."]}}